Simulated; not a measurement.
{"formula": "HoCoO3", "space_group": "Pnma", "property": "the gap and the moments in a hybrid functional", "method": {"name": "a hybrid functional, starting from the crystal as relaxed in r²SCAN+U (U = 2.3 eV on Co)", "program": "dft", "settings": {"hybrid": "r2SCANh"}, "run_in": "r²SCANh", "as_run": ["The DFT code calculated the crystal as relaxed in r²SCAN+U, with no atom moved, in r²SCANh, which has 10% exact exchange at every range, with the rest of exchange and correlation from r²SCAN."], "in_general": "Bands and any moments are made self-consistent in the hybrid from the ground state's magnetic order, with atoms held and without spin–orbit coupling. The less a crystal screens, the more exact exchange it needs. In our tests against 125 nonmagnetic solids' measured gaps, HSE06 was mostly nearer where PBE0 gave under 5 eV, which averaged 0.5 too wide. PBE0 was nearer above. Beyond 6.5 eV both fell short. The DFT code gives the levels and the moments, and our own scripts find the band edges among them.", "caveats": ["The 4f electrons of Ho are held in the core, so these bands lack their levels, some of which may really lie inside a gap.", "If this gap lies between the filled and the empty d levels of Co, a hybrid may overstate it, since in pyrite HSE06 sets such levels over 1 eV farther apart than GW does (Zhang and Jiang, 2021, Front. Chem. 9, 747972).", "Our PAW files hold the 4f electrons of Ho in the core, as those of a trivalent ion, so its 4f moments and levels are left out unless a method treats that shell by name."]}, "notes": ["The 4f electrons of Ho are held in the core, so these bands lack their levels, some of which may really lie inside a gap."], "structure": {"cell": {"a": 5.403, "b": 7.334, "c": 5.105}, "sites": [["Ho", "4c", 0.0714, 0.25, 0.4805], ["Co", "4a", 0, 0, 0], ["O", "4c", 0.4725, 0.25, 0.6], ["O", "8d", 0.1991, 0.5503, 0.6935]], "relaxed_in": "r²SCAN+U (U = 2.3 eV on Co)", "starting_structure": "a measured one from the Crystallography Open Database"}, "values": {"band_gap_by_r²SCANh_in_eV": 2.49}, "notes_on_the_results": {"notes": ["The DFT code calculated the crystal as relaxed in r²SCAN+U, with no atom moved, in r²SCANh, which has 10% exact exchange at every range, with the rest of exchange and correlation from r²SCAN.", "Band gap (r²SCANh): 2.49 eV, indirect, from the zone-boundary point k = (0.5, 0, 0.5) to Γ. The least direct gap is 2.51 eV, at Γ. If this gap lies between the filled and the empty d levels of Co, a hybrid may overstate it, since in pyrite HSE06 sets such levels over 1 eV farther apart than GW does (Zhang and Jiang, 2021, Front. Chem. 9, 747972). r²SCAN+U's own gap is 1.94 eV, and its least direct gap is 1.97 eV. Here k is in the reciprocal axes of the conventional cell."]}, "run_times": {"this_calculation": ["r²SCANh single point with band energies (20 atoms, 54 k-points, bands at 10 k-points): 5.3 min on 16 vCPUs (Intel Xeon)."]}}